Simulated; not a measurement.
{"formula": "CsNiRuBr6", "space_group": "P312", "property": "magnetic ground state among collinear orders", "method": {"name": "r²SCAN+U+rVV10 (U = 2.4 eV on Ni)", "program": "dft", "known_error": "On oxides and halides with a U in our tests, it told rightly whether a magnet has a net moment or is an antiferromagnet in 158 of 184, missed measured ordered moments by 0.3 μB on average, and gave an order to 10 of 11 that really have none. Its competing phases and elements may have used any of our builds. Put on one zero, their energies agreed within 0.13 meV per atom in nine of ten, but about one magnetic run in fifty ended in another state."}, "notes": ["The moments are spins alone, and a site's is that within a sphere whose radius is about 0.4 of its atom's shortest bond. That holds only a third to three quarters of a 4d or 5d ion's spin."], "caution": "Some of these results are doubtful; see the notes after them.", "structure": {"cell": {"a": 6.507, "c": 8.192}, "sites": [["Cs", "1a", 0, 0, 0], ["Ni", "1d", "1/3", "2/3", 0.5], ["Ru", "1f", "2/3", "1/3", 0.5], ["Br", "6l", 0.3652, 0.0047, 0.3243]], "relaxed_in": "r²SCAN+U+rVV10 (U = 2.4 eV on Ni)", "starting_structure": "a calculated one from the Alexandria database"}, "values": {"magnetic_order": "antiferromagnetic", "kind_of_order_is_decided_in_this_method": true, "net_moment_μB_per_formula_unit": 0.0, "site_moments_μB": {"Ni": [1.63, -1.63], "Ru": [0.74, -0.74], "Br": [0.07, -0.07, 0.04, -0.04]}, "list_of_orders_from_another_structure_or_filling": [{"order": "the ground state's order (spins opposed in 1/3 of the Ni–Ru pairs at 3.75 Å and all of the Ni–Ni pairs at 8.21 Å)", "energy_meV_per_magnetic_atom": -59}, {"order": "spins opposed in 1/3 of the Ni–Ru pairs at 3.75 Å and none of the Ni–Ni pairs at 8.21 Å", "energy_meV_per_magnetic_atom": -59}, {"order": "spins opposed in 2/3 of the Ni–Ru pairs at 3.75 Å and all of the Ni–Ni pairs at 8.21 Å", "energy_meV_per_magnetic_atom": -58}, {"order": "Ni opposed to Ru (spins opposed in all of the Ni–Ru pairs at 3.75 Å and none of the Ni–Ni pairs at 8.21 Å)", "energy_meV_per_magnetic_atom": -3.8}, {"order": "parallel spins", "energy_meV_per_magnetic_atom": 0}]}, "ground_state": {"method": "r²SCAN+U+rVV10", "program": "dft", "energy_above_hull_meV_per_atom": 70}, "notes_on_the_results": {"notes": ["By their coarse meshes of k-points, the list's energies can be several meV off.", "Spins are opposed in 1/3 of the Ni–Ru pairs at 3.76 Å. The spins form (101) layers 1.6 to 3.1 Å apart, two up and two down.", "This is the lowest state found from 13 collinear starts. The list's distances and energies, per Ni or Ru atom, are from rougher runs with fewer k-points, on the structure to which parallel spins first relaxed. With the two compared states relaxed and with the full k-points, this state lies 4.4 meV per Ni or Ru atom below parallel spins. The list leaves out further states, from −58 up. In the list, the states at −3.8 and 0 are metals.", "Parallel spins gain 59 meV per Ni or Ru atom on leaving the crystal's symmetry, under which the electrons share a degenerate level's orbitals equally. That comes from filling some of those orbitals rather than others, together with the distortion, and mostly from the filling if the atoms hardly move. The comparison of the orders allows for it.", "In its magnetic order, a distortion strains the crystal by up to 0.4% and shifts atoms by up to 0.03 Å, which is averaged out in the structure that is given. Before that averaging, Ru has 6 Br (2 at 2.48 and 4 at 2.52 Å).", "The list is from before parallel spins gained 59 meV per Ni or Ru atom, so its differences hold much of that gain, and aren't couplings of the spins.", "The crystal has moments on Ru, which has no U, and in our tests on such compounds the gap in r²SCAN+U+rVV10 was typically a third of HSE06's.", "The ground state leaves out spin–orbit coupling, which is strong on Ru, and can change or remove the moments, and with them the order and any gap."]}}